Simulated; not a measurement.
{"formula": "Sr2RhAgC", "space_group": "P4/mmm", "property": "electric field gradients and quadrupole couplings", "method": {"name": "r²SCAN", "program": "dft", "known_error": "In our tests on 74 crystals, 83 quadrupole couplings of various elements lay typically 10% from the measured ones, and within 25% four times in five, though small ones can be far off."}, "notes": ["The gradients are for atoms at rest. Vzz is the tensor's principal value of largest size. A coupling is the size of eQVzz/h, for the isotope's tabulated quadrupole moment Q (Stone, IAEA, INDC(NDS)-0833, 2021)."], "caution": "Some of these results are doubtful; see the notes after them.", "values": {"sites": {"Sr": {"Vzz_1e21_V_per_m2": -12.7, "asymmetry": 0.15, "Vzz_axis": "at right angles to c (towards a neighbouring C)", "isotope": "87Sr", "quadrupole_coupling_size_MHz": 93.3, "highest_NQR_line_MHz": 15.5}, "Rh": {"Vzz_1e21_V_per_m2": -26.2, "asymmetry": 0.0}, "Ag": {"Vzz_1e21_V_per_m2": -1.16, "asymmetry": 0.0}, "C": {"Vzz_1e21_V_per_m2": -5.26, "asymmetry": 0.0}}}, "structure": {"cell": {"a": 5.51, "c": 3.854}, "sites": [["Sr", "2e", 0, 0.5, 0.5], ["Rh", "1a", 0, 0, 0], ["Ag", "1c", 0.5, 0.5, 0], ["C", "1b", 0, 0, 0.5]], "relaxed_in": "r²SCAN", "starting_structure": "a calculated one from the Alexandria database"}, "ground_state": {"method": "r²SCAN", "program": "dft", "energy_above_hull_meV_per_atom": 81, "magnetic_order": "none"}, "notes_on_the_results": {"notes": ["At Rh, Ag and C, a coarser mesh of k-points may change the gradient by up to a quarter, or by 0.04 × 10²¹ V/m² where it is small."]}, "run_times": {"this_property": ["r²SCAN single point with electric field gradients, 2 runs (5 atoms): 32 s (1,536 k-points) and 55 s (3,388 k-points) on 4 vCPUs (Intel Xeon)."]}}